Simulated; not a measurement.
{"formula": "HfZn3Ga3", "space_group": "R-3m", "property": "relaxed structure and formation energy", "method": {"name": "r²SCAN", "program": "dft", "known_error": "On alloys and other crystals with few anions or none in our tests, it missed measured formation enthalpies by 0.05 eV per atom and volumes by 1.5% on average. Its competing phases and elements may have used any of our builds. Put on one zero, their energies agreed within 0.13 meV per atom in nine of ten, but about one magnetic run in fifty ended in another state."}, "notes": ["A learned potential took the relaxation's first steps, and DFT finished it. No distortion of lower symmetry was looked for, except any that an order of spins or orbitals brings, so the crystal may be unstable against one.", "The values with spin–orbit coupling rest on a further run, with no atom moved. All the others leave it out.", "The hull is built from a list of measured and predicted phases of these elements, in the same method. Most of those were relaxed by a learned potential and then loosely by DFT, which in a few left the potential's cell as it was.", "In our tests the cohesive energies of 22 transition metals missed by 0.4 eV per atom on average, and a compound carries its elements' errors in proportion.", "The states at the Fermi level are averaged over about 0.1 eV.", "The formation energy is relative to hcp Hf, hcp Zn and α-Ga.", "Our list of phases has no other structure of this formula, so none was compared."], "values": {"formation_energy_eV_per_atom": -0.194, "energy_above_hull_meV_per_atom": 47, "cohesive_energy_eV_per_atom": 2.95, "band_gap_eV": 0.0, "states_at_fermi_level_per_eV_per_atom": 0.27, "unenhanced_sommerfeld_coefficient_mJ_per_K2_per_mol_of_atoms": 0.64, "density_g_per_cm3": 7.82, "volume_Å3_per_atom": 17.7, "magnetic_order": "none", "formation_energy_with_spin_orbit_eV_per_atom": -0.193, "band_gap_with_spin_orbit_eV": 0.0, "states_at_fermi_level_with_spin_orbit_per_eV_per_atom": 0.27, "dimensions_of_bonding": 3, "is_polar": false, "nearest_neighbours_Å": {"Hf–Ga": 2.75, "Zn–Zn": 2.75}, "neighbours": {"Hf": "6 Ga at 2.75 Å and 6 Zn at 2.85 Å [cuboctahedron]", "Zn": "4 Zn at 2.75 Å, 4 Ga at 2.85 Å and 2 Hf at 2.85 Å", "Ga": "2 Hf at 2.75 Å, 4 Ga at 2.75 Å and 4 Zn at 2.85 Å"}, "lowest_mixture_of_other_formulas": [{"formula": "HfZnGa2", "space_group": "P4/mmm", "share_of_atoms": 0.571, "formation_energy_eV_per_atom": -0.422, "structure_is_by_analogy": true}, {"formula": "Zn", "share_of_atoms": 0.286}, {"formula": "Ga", "share_of_atoms": 0.143}], "energy_above_that_mixture_meV_per_atom": 47}, "structure": {"cell": {"a": 5.498, "c": 14.2}, "sites": [["Hf", "3a", 0, 0, 0], ["Zn", "9d", 0.5, 0, 0.5], ["Ga", "9e", 0.5, 0, 0]], "relaxed_in": "r²SCAN", "before_relaxation": {"source": "a calculated one, made by putting other elements into a structure from the Materials Project or the Crystallography Open Database and relaxing it with the learned potential PET-OMat", "space_group": "R-3m", "cell": {"a": 5.604, "c": 14.22}, "sites": [["Hf", "3a", 0, 0, 0], ["Zn", "9d", 0.5, 0, 0.5], ["Ga", "9e", 0.5, 0, 0]]}}, "notes_on_the_results": {"notes": ["No lower state came from starting with parallel or opposed spins."]}, "run_times": {"relaxation_and_ground_state": ["The learned potential PET-MAD, first guess at the structure, which DFT may not use (7 atoms): 14 s on 4 vCPUs (AMD EPYC).", "r²SCAN single point, 9 runs: from 4 s (7 atoms, 4×4×4 k-mesh, spin-polarised) to 37 s (14 atoms, 160 k-points, spin-polarised, light settings) on 4 vCPUs, summing to 2.0 min.", "r²SCAN single point (14 atoms, 200 k-points, spin-polarised, light settings): 19 s on 16 vCPUs (Intel Xeon).", "r²SCAN relaxation, 2 runs (7 atoms): 15 s (7×7×7 k-mesh, 5 steps) and 15 s (9×9×9 k-mesh, 4 steps) on 4 vCPUs.", "r²SCAN single point with band energies (7 atoms, 7×7×7 k-mesh, bands at 189 k-points): 13 s on 4 vCPUs (Intel Xeon 6975P-C).", "r²SCAN single point with density of states (7 atoms, 196 k-points, 1,568-point k-mesh for the density of states): 32 s on 4 vCPUs (Intel Xeon Platinum 8175M).", "r²SCAN+SOC single point with density of states (7 atoms, 196 k-points, 1,568-point k-mesh for the density of states): 21 s on 16 vCPUs (AMD EPYC).", "Together these used 25 vCPU-minutes."]}}